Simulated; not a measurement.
{"step": "the O vacancy + H₂ → 2 H on its cations", "site": "a vacancy of O", "place": "1.9 Å into the amorphous Al₂O₃ from interface 2, bixbyite In₂O₃(001) over amorphous Al₂O₃", "stack": "amorphous Al₂O₃ on bixbyite In₂O₃(001)", "series": ["the reactions of one O vacancy (at O111, a vacancy of O) in a stack of amorphous Al₂O₃ on bixbyite In₂O₃(001), by the reagent", "the step the O vacancy + H₂ → 2 H on its cations, at the O vacancy of amorphous Al₂O₃ in a stack of amorphous Al₂O₃ on bixbyite In₂O₃(001), by its depth at interface 2, bixbyite In₂O₃(001) over amorphous Al₂O₃"], "model": "The clean cell has 230 atoms and is 10.2 × 10.2 Å in the plane. It repeats 15 Å of bixbyite In₂O₃ and 12 Å of amorphous Al₂O₃, with no vacuum. The periodic stack has 15 Å of bixbyite In₂O₃(001), at its own lattice, and 12 Å of amorphous Al₂O₃, with two abrupt interfaces and no hydrogen. The glass was melted and quenched between the crystal's faces, with springs to keep the crystal whole, on the learned potential NEP89, and then annealed on the learned potential PET-MAD, while a restraint kept the layers from polarising along the normal. This one was chosen from 8 that r²SCAN relaxed, by their energies, gaps, built-in fields and odd coordinations. r²SCAN aged it by keeping whichever of 140 local disturbances lowered it, and relaxed its atoms and its period. It is one model of many possible local structures. The disorder of so small a cell leaves a built-in field of about 0.5 V/nm in the film, in HSE06, which shifts its levels with depth.", "method": "Plane-wave PAW DFT in our DFT code, with waves that fade out about a cutoff of 510 eV and end at 561, the one k-point (¼, ¼, ¼) and 0.01 eV of Gaussian smearing. A model of springs sketched routes for this step, with its possible partners and the sides from which they meet. A learned potential followed those, and proposed 2 routes. The meta-GGA r²SCAN took a single point at each one's top, and relaxed the ends of each, with all atoms free in a fixed lattice. It ran a climbing-image nudged elastic band of five inner images on 1 of them. The values in the screened hybrid HSE06, the double range-separated hybrid HISS, r²SCAN+rVV10 and the GGA RPBE are single points on r²SCAN's structures. The periodic images of each stage's fitted dipole are removed by this study's own model of layered dielectrics. Every functional's start, top and end were solved with a search for lower electronic states. This is one step at one site of one model, and another mechanism can be lower. The energies have no vibrations, tunnelling or temperature.", "known_errors": "Against 10 measured activation energies of H₂'s reaction with dangling bonds and of the H's loss, with zero-point terms, HSE06 was 0.35 eV off on average (16% of their size). That missed our marks, but beat predicting no change between like cases. The others' mean misses were: HISS 0.36 eV (17%), r²SCAN 0.39 eV (18%). At the Si and Ge of a channel, its barriers counted from H₂ in the gas were on average 0.33 eV too low (21%), and its energies to free an H atom 0.48 eV too high (18%). Some of the measured barriers count from H₂ dissolved in the oxide, which could move that first error by 0.1 eV (6%) either way. Those are all in Si, SiGe, SiC or SiO₂, and no other material's, passivant's or step's energy was checked. In 162 cases drawn at random, a wider search from another seed found a top over 0.1 eV lower in r²SCAN for 11, by up to 1.05 eV (65% of its barrier). In 124 cases, VASP's r²SCAN barrier on the same structures differed by 0.01 eV on average (0.9%). A site alone was relaxed once from the clean stack's structure, with no search for lower forms. ", "notes": ["In r²SCAN an atom over 5 Å away moves by over 0.4 Å between the ends, so the energies may include a change in the stack itself.", "The hybrids' values are single points on r²SCAN's path.", "In HSE06, HISS, r²SCAN, r²SCAN+rVV10 and RPBE the start has two electrons in the stack's own bands, or on atoms further from the site. Its energy then may depend on this thin cell, so no barrier or reaction energy uses it.", "In HSE06, HISS, r²SCAN, r²SCAN+rVV10 and RPBE the top has an electron in the stack's own bands, or on atoms further from the site. Its energy then may depend on this thin cell, so no barrier or reaction energy uses it."], "conventions": "The reaction energy is the end's less the start's. Each is this route's own local minimum, with the reactants or the products side by side, and their lowest form can lie well under it. Atoms keep their numbers in the clean stack, but for added ones and the site's own H, which follow those, and z runs across the layers. Each near atom is given in one periodic image, so a bond may cross the cell's edge. An IAO charge is an atom's charge in our DFT code's intrinsic atomic orbitals.", "bonds_in_r²SCAN": {"broken": ["Al124–O228", "Al127–O194", "Al128–O204", "Al137–O220", "Al152–O187", "Al155–O221", "H231–H232"], "formed": ["Al123–H231", "Al124–H231", "Al124–H232", "Al128–O228", "Al133–O221", "Al139–O204", "Al150–O196", "Al154–H232"]}, "eV over the neutral site alone and H₂ in the gas": {"end": {"HSE06": -0.8, "HISS": -1.28, "r²SCAN": -0.7, "RPBE": 0.04}}, "paths": {"r²SCAN": {"note": "These energies are of the electronic state that the band followed. With the atoms unmoved, the search for lower states lowered the top by 0.23 eV. Only the start, top and end were searched.", "distance_along_it_angstrom": [0.0, 0.96, 2.09, 3.26, 4.26, 5.14, 5.85], "uncorrected_energy_eV": [0.0], "lengths_angstrom": {"Al123–H231": [2.14, 2.11, 2.1, 2.08, 1.99, 1.67, 1.73], "Al124–O228": [1.77, 1.79, 1.83, 2.75, 2.88, 3.03, 3.11], "Al124–H231": [2.23, 2.2, 2.18, 2.1, 1.71, 1.53, 1.56], "Al124–H232": [2.26, 2.23, 2.17, 1.88, 2.19, 2.03, 1.81], "Al127–O194": [2.06, 2.08, 2.09, 2.12, 2.37, 2.43, 2.55], "Al128–O204": [1.82, 1.86, 2.67, 2.82, 2.89, 2.92, 2.96], "Al128–O228": [3.29, 3.07, 2.83, 1.89, 1.83, 1.78, 1.77], "Al133–O221": [2.49, 2.24, 2.24, 2.05, 2.02, 2.0, 1.99], "Al137–O220": [2.22, 2.21, 2.21, 2.2, 2.26, 2.33, 2.54], "Al139–O204": [2.81, 2.55, 2.0, 1.93, 1.93, 1.93, 1.94], "Al150–O196": [3.11, 2.63, 2.19, 2.05, 2.05, 2.06, 2.08], "Al152–O187": [2.26, 2.39, 2.45, 2.45, 2.51, 2.56, 2.65], "Al154–H232": [2.12, 2.12, 2.14, 2.32, 1.87, 1.6, 1.62], "Al155–O221": [2.09, 2.43, 2.7, 2.75, 2.81, 2.83, 2.89], "H231–H232": [0.76, 0.76, 0.76, 0.81, 0.92, 1.83, 2.05]}}}, "hydrogen's_vibrations_in_r²SCAN": {"moving_atoms_with_all_others_held": ["H231", "H232"], "harmonic_modes_per_cm": {"start": [458, 643, 760, 831, 1207, 4095], "top": [270, 493, 708, 1003, 1497, 1744], "end": [789, 1027, 1109, 1380, 1837, 2223]}, "note": "The top's unstable mode needs atoms that are held here, so it isn't among these, and the top's zero-point term keeps a mode too many.", "zero_point_energy_to_add_eV": {"barrier": {"H": -0.141, "D": -0.1}, "reverse_barrier": {"H": -0.164, "D": -0.116}, "reaction_energy": {"H": 0.023, "D": 0.016}}}, "electrons_in_HSE06": {"gap of bixbyite In₂O₃, eV": 2.6, "start": {"iao_charges": {"H231": 0.06, "H232": 0.07, "Al124": 1.33, "Al123": 1.26, "Al154": 1.26}}, "top": {"iao_charges": {"H231": -0.05, "H232": -0.03, "Al124": 1.18, "Al123": 1.22, "Al154": 1.21}, "hirshfeld_spins": {"Al124": 0.18, "H232": 0.18, "H231": 0.12, "Al154": 0.1}}, "end": {"iao_charges": {"H231": -0.25, "H232": -0.25, "Al124": 1.12, "Al123": 1.23, "Al154": 1.17}, "localised orbitals over the valence edge of bixbyite In₂O₃": [{"eV": 0.87, "spin": "both", "filling": 1.0, "largest_shares": {"H232": 0.27, "H231": 0.18, "O167": 0.11, "O177": 0.06}}]}}, "ends_in_r²SCAN": {"start": [{"atom": "H231", "bonds_angstrom": {"H232": 0.757}}, {"atom": "H232", "bonds_angstrom": {"H231": 0.757}}, {"atom": "Al124", "bonds_angstrom": {"O228": 1.766, "O209": 1.775, "O166": 1.778, "O214": 1.782}, "bond_angles_degrees": [88.2, 100.3, 105.7, 117.3, 120.7, 125.5]}, {"atom": "Al123", "bonds_angstrom": {"O228": 1.784, "O167": 1.835, "O179": 1.839, "O207": 1.867, "O189": 1.991}}, {"atom": "Al154", "bonds_angstrom": {"O185": 1.75, "O211": 1.773, "O214": 1.828, "O177": 1.849}, "bond_angles_degrees": [100.8, 102.1, 105.1, 106.7, 108.0, 132.3]}], "end": [{"atom": "H231", "bonds_angstrom": {"Al124": 1.562, "Al123": 1.728}, "bond_angles_degrees": [132.3]}, {"atom": "H232", "bonds_angstrom": {"Al154": 1.618, "Al124": 1.806}, "bond_angles_degrees": [99.6]}, {"atom": "Al124", "bonds_angstrom": {"H231": 1.562, "O214": 1.754, "O209": 1.768, "H232": 1.806, "O166": 1.831}}, {"atom": "Al123", "bonds_angstrom": {"H231": 1.728, "O167": 1.835, "O228": 1.843, "O179": 1.901, "O189": 1.935, "O207": 2.132}}, {"atom": "Al154", "bonds_angstrom": {"H232": 1.618, "O185": 1.781, "O211": 1.849, "O214": 1.892, "O177": 1.997}}]}, "near_atoms_in_r²SCAN_angstrom": {"start": {"H232": [-0.14, -0.02, -0.05], "H231": [0.53, -0.35, 0.08], "Al154": [1.3, 1.35, 0.68], "Al124": [0.89, 0.14, -2.06], "O177": [-0.4, 1.75, 1.3], "O207": [-1.16, -1.7, 1.11], "O185": [1.82, -0.02, 1.64], "O214": [1.97, 1.09, -1.0], "Al123": [-0.36, -2.21, -0.5], "O209": [-0.51, 1.23, -2.14], "O189": [-1.91, -1.13, -1.15], "Al145": [-2.1, 0.5, -1.77], "O167": [1.17, -2.66, 0.38], "In7": [0.67, -1.84, 2.41], "O195": [-2.72, 1.54, -0.41], "Al142": [-1.6, 2.75, 0.4], "O175": [-0.39, 3.57, -0.69], "Al126": [-2.82, -1.87, 0.29], "O228": [0.56, -1.58, -1.9], "O211": [2.23, 2.76, 1.19], "O166": [1.84, -0.23, -3.51], "O186": [3.18, -2.04, -1.73], "Al155": [1.87, -2.04, -3.08], "Al144": [3.62, 1.56, -1.62], "O179": [-1.03, -3.9, -0.75], "In2": [3.29, 1.08, 2.69], "In5": [0.68, 3.35, 2.76], "Al146": [1.9, 1.41, -4.37], "Al152": [3.28, 4.0, 0.29], "Al128": [-0.6, -3.84, -3.99], "Al139": [0.23, -4.99, -0.03], "O221": [0.3, -2.37, -4.42], "O204": [0.31, -4.93, -2.84], "O187": [4.11, -4.41, -0.9], "Al150": [1.72, 4.64, -3.67], "Al137": [-4.69, -3.95, 0.19], "O220": [4.52, 4.65, 1.46], "O196": [-0.78, -4.79, -5.36], "Al133": [1.96, -3.44, -5.94], "Al127": [3.75, -4.99, -9.1], "O194": [2.05, 4.9, -10.22]}, "top, those over 0.1 Å from the start": {"H232": [0.0, 0.0, 0.0], "H231": [0.42, -0.59, -0.57], "Al154": [1.18, 1.27, 0.7], "Al124": [0.89, 0.26, -1.98], "O177": [-0.49, 1.66, 1.55], "O207": [-1.12, -1.85, 0.97], "Al123": [-0.38, -2.41, -0.7], "O189": [-1.87, -1.24, -1.25], "O167": [1.19, -2.63, 0.17], "In7": [0.61, -1.87, 2.29], "O195": [-2.7, 1.44, -0.37], "Al142": [-1.62, 2.64, 0.5], "O175": [-0.28, 3.19, -0.49], "O228": [0.32, -2.54, -2.41], "O211": [2.21, 2.63, 1.27], "O166": [1.7, -0.33, -3.41], "Al155": [1.97, -2.08, -2.96], "O179": [-1.08, -4.11, -0.75], "Al152": [3.28, 3.87, 0.42], "Al128": [-0.52, -3.47, -3.75], "Al139": [0.35, -5.23, -0.21], "O221": [0.14, -2.52, -5.05], "O204": [0.77, -5.45, -2.08], "O187": [4.04, -4.34, -0.97], "Al150": [1.55, 4.56, -3.68], "O196": [-0.26, -5.08, -4.5], "Al133": [1.79, -3.35, -5.88], "Al127": [3.9, -4.98, -8.97], "O194": [1.95, 4.84, -10.28]}, "end, those over 0.1 Å from the start": {"H232": [-0.07, 0.5, -0.23], "H231": [0.91, -1.09, -1.09], "Al154": [1.09, 1.19, 0.66], "Al124": [0.83, 0.31, -1.79], "O177": [-0.54, 1.71, 1.69], "O185": [1.73, -0.15, 1.66], "O214": [2.06, 1.25, -0.96], "Al123": [-0.28, -2.3, -0.77], "O209": [-0.55, 1.27, -2.33], "O189": [-1.8, -1.2, -1.25], "O167": [1.15, -2.83, 0.25], "In7": [0.63, -1.91, 2.29], "O195": [-2.69, 1.44, -0.34], "Al142": [-1.61, 2.63, 0.54], "O175": [-0.29, 3.24, -0.44], "Al126": [-2.71, -1.89, 0.25], "O228": [0.31, -2.68, -2.47], "O211": [2.17, 2.54, 1.32], "O166": [1.65, -0.25, -3.33], "O186": [3.19, -2.0, -1.63], "Al155": [1.92, -2.01, -2.9], "O179": [-1.1, -4.01, -0.68], "In2": [3.2, 1.0, 2.64], "Al152": [3.29, 3.74, 0.47], "Al128": [-0.54, -3.46, -3.81], "Al139": [0.38, -5.13, -0.16], "O221": [0.12, -2.51, -5.1], "O204": [0.79, -5.42, -2.03], "O187": [4.08, -4.33, -0.96], "Al150": [1.56, 4.59, -3.64], "Al137": [-4.67, -3.88, 0.08], "O220": [4.49, 4.49, 1.58], "O196": [-0.26, -5.07, -4.51], "Al133": [1.78, -3.31, -5.85], "Al127": [3.94, -4.99, -8.91], "O194": [1.85, 4.76, -10.31]}}, "other_routes_in_r²SCAN": ["Both its ends relaxed to the same bonds."], "run_times": ["r²SCAN relaxation in our DFT code (230 atoms): 73 s on 16 vCPUs (AMD EPYC).", "r²SCAN single point with a search for lower states in our DFT code, 5 runs (229 to 231 atoms): 100 to 540 s each on 16 vCPUs (AMD EPYC, Intel Xeon).", "sketches of the reaction's routes from a model of springs: 5 s on 2 vCPUs (AMD EPYC).", "searches for saddles and their ends with a learned potential, and not DFT (231 atoms): 45 s on one shared H100.", "r²SCAN single point in our DFT code, 2 runs (231 atoms): 29 to 46 s each on 16 vCPUs (AMD EPYC).", "r²SCAN relaxation of a reaction's end in our DFT code, 5 runs (229 to 231 atoms): 85 to 269 s each on 16 vCPUs (AMD EPYC, Intel Xeon).", "r²SCAN elastic band in our DFT code (231 atoms): 1,695 s on 16 vCPUs (Intel Xeon).", "HSE06 single point with a search for lower states in our DFT code, 5 runs (229 to 231 atoms): 27 to 44 s each on one H200.", "HISS single point with a search for lower states in our DFT code, 5 runs (229 to 231 atoms): 42 to 67 s each on one H200.", "RPBE single point with a search for lower states in our DFT code, 5 runs (229 to 231 atoms): 107 to 623 s each on 16 vCPUs (AMD EPYC, Intel Xeon).", "r²SCAN+rVV10 single point with a search for lower states in our DFT code, 5 runs (229 to 231 atoms): 86 to 327 s each on 16 vCPUs (AMD EPYC, Intel Xeon).", "r²SCAN displacements of hydrogen in our DFT code, 3 runs (231 atoms): 193 to 532 s each on 16 vCPUs (AMD EPYC, Intel Xeon)."]}